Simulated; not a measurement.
{"formula": "FePt2Cu", "space_group": "I4/mmm", "property": "optical response and colour of a metal", "method": {"name": "r²SCAN", "program": "dft", "known_error": "In our tests on 21 metals, its reflectance near 633 nm missed the measured one by 4 percentage points in the median, but by 19 to 28 in copper, TiN and AuAl₂, and in an earlier test by 38 in VN."}, "notes": ["The spectrum is that of independent particles, without local fields or spin–orbit coupling. The free electrons' damping isn't calculated, but taken as 0.1 eV. The transitions between bands are smeared by 0.1 eV, and their lifetimes, which would smooth peaks and dips, are left out.", "A reflectance is a flat surface's at normal incidence, and the colour is that of its mirror reflection in daylight. They and ε are means over polarisations. The film is free-standing and has that mean ε, and the sunlight is AM1.5G. The sphere is far smaller than the wavelength, and a value for a range is a mean over photon energy.", "r²SCAN puts the filled d bands of Cu too high, so any transitions from them begin too low, in a true metal by some tenths of an eV. These are the figures of the magnetic order that is given, and can change much with that order. The plasma energy and colour can be far off if the moments are false.", "The lowest plasmon is taken as the first energy at which ε₁ rises through zero with an ε₂ under 2, or under 5 if that zero is sharp.", "The remaining notes are on the crystal's structure and ground state.", "r²SCAN can give a metal moments that are too large, or that the real one lacks, and can choose the wrong order."], "values": {"unscreened_plasma_energy_of_free_electrons_eV": 6.3, "least_unscreened_plasma_energy_over_polarisations_eV": 5.92, "polarisation_of_plasmon_and_onset": "along c", "lowest_plasmon_eV": null, "interband_onset_eV": null, "reflectance_percent": {"450 nm": 64, "550 nm": 65, "633 nm": 63, "650 nm": 63}, "permittivity_at_633_nm": {"ε1": -1.6, "ε2": 35}, "interband_ε2": {"0.5 eV": 15, "0.75 eV": 15, "1 eV": 28, "1.25 eV": 29, "1.5 eV": 27, "2 eV": 34, "3 eV": 17, "5 eV": 5.9}, "plasmonic_quality_−ε1/ε2_at_633_nm": 0.05, "colour_CIELAB": {"L*": 84, "a*": -1, "b*": 0, "C*": 1}, "sunlight_absorbed_by_an_opaque_piece_percent": 36, "daylight_through_a_10_nm_film_percent": 13, "width_of_hyperbolic_range_eV": 0.0, "absorption_of_a_small_sphere_in_water_um2_per_um3": {"400 to 700 nm": 11, "700 to 1350 nm": 4.4}, "mean_interband_ε2_from_800_to_2500_nm": 24}, "structure": {"cell": {"a": 3.933, "c": 7.08}, "sites": [["Fe", "2a", 0, 0, 0], ["Pt", "4d", 0, 0.5, 0.25], ["Cu", "2b", 0, 0, 0.5]], "relaxed_in": "r²SCAN", "starting_structure": "a calculated one from the Open Quantum Materials Database"}, "ground_state": {"method": "r²SCAN", "program": "dft", "energy_above_hull_meV_per_atom": 0, "magnetic_order": "ferromagnetic"}, "notes_on_the_results": {"notes": ["The free electrons' plasma energy is 6.30 eV (5.9 across c and 7.0 along c). The plasmon is given for light polarised along c, where the crystal conducts best. That polarisation's ε₁ first rises through zero at 1.56 eV, but with an ε₂ of 24 that is too damped to count as a plasmon. That polarisation has no plasmon up to 24 eV.", "Up to 8 eV, the mean ε₂ of the transitions between bands has a local peak of 36 at 1.9 eV. For light polarised along c, the ε₂ of the transitions between bands is already over 1 at 0.3 eV, the lowest energy that is looked at, so no onset is given.", "The absorption of a small sphere of it in water has no strong, clear peak between 0.5 and 5 eV, but rises to 88 μm² per μm³ by 5 eV. The sphere's plasmon needs ε₁ near −3.5 and a small ε₂.", "From 6.92 eV to 8 eV, the highest that is looked at, ε₁ is negative for one polarisation and positive for another, and that is the widest of several such stretches. But to count as hyperbolic it has to be larger in size than ε₂ in both, and no such range is 0.05 eV wide. Within that stretch it comes nearest at 7.12 eV, where ε is −0.32 + 4.1i across c and 0.39 + 3.8i along c."]}, "run_times": {"this_property": ["r²SCAN single point with independent-particle optics (4 atoms, 3,888 k-points, 972-point k-mesh for the optics, 72 bands, k·p interpolation between the k-points, spin-polarised): 98 s on 4 vCPUs (AMD EPYC)."]}}